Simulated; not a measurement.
{"formula": "ErAuO3", "space_group": "P2_1/m", "property": "effective masses", "method": {"name": "r²SCAN without spin–orbit coupling or phonons, as the bare bands' conductivity masses, averaged over each edge's carriers at 300 K", "program": "Our DFT code and BoltzTraP2 26.3.1", "known_error": "We have no test on the edges of a gap that may lie between d levels, whose masses depend strongly on the functional."}, "notes": ["A carrier's mass is the harmonic mean over directions.", "The distance to the next band is the least at one k-point, among the states within 0.1 eV of the edge.", "Spin–orbit coupling on its heavy atoms can change the masses markedly.", "Real 4f levels, which are left out, can lie within the gap, and then take the place of a band edge.", "Coordinates of k are in the reciprocal axes of the conventional cell.", "The remaining notes are on the crystal's structure and ground state.", "Er is calculated as trivalent, with its 4f electrons held in the core, so their moment and levels are left out. Its PAW file is pslibrary's, regenerated with an added f projector that was set by agreement with VASP.", "In our tests on compounds of Rh, Ir, Pd, Pt or Au with oxygen or a halogen, the gap in r²SCAN was typically 30 to 50% narrower than HSE06's, which may itself be too wide.", "The ground state's values with spin–orbit coupling are our DFT code's without it, plus the changes that VASP finds in r²SCAN, since our DFT code can't add it with our PAW files that hold 4f electrons in the core."], "caution": "Some of these results are doubtful; see the notes after them.", "structure": {"cell": {"a": 3.367, "b": 6.724, "c": 5.483, "beta": 90.64}, "sites": [["Er", "2e", 0.2636, 0.25, 0.5044], ["Au", "2a", 0, 0, 0], ["O", "2e", 0.8126, 0.25, 0.1687], ["O", "4f", 0.2466, 0.5567, 0.3249]], "relaxed_in": "r²SCAN", "starting_structure": "a calculated one from the Alexandria database"}, "values": {"electron_mass_mₑ": 1.1, "electron_masses_by_direction_mₑ": {"along b": 0.89, "at 19° from c": 0.92, "at 19° from the normal to the bc plane": 2.2}, "electron_density_of_states_mass_mₑ": 1.8, "effective_density_of_conduction_states_at_300_K_per_cm3": 6.2e+19, "conduction_bottom_at": "near k = (0.22, 0, −0.49)", "distance_to_the_next_conduction_band_eV": 1.36, "hole_mass_mₑ": 1.6, "hole_masses_by_direction_mₑ": {"along b": 1.1, "at 3° from [101]": 1.2, "at 28° from a": 7.0}, "hole_density_of_states_mass_mₑ": 2.1, "effective_density_of_valence_states_at_300_K_per_cm3": 7.4e+19, "valence_top_at": "zone-boundary point k = (0, 0, 0.5)", "distance_to_the_next_valence_band_eV": 0.47}, "ground_state": {"method": "r²SCAN", "program": "our DFT code", "energy_above_hull_meV_per_atom": 0, "magnetic_order_without_4f_moments": "none"}, "notes_on_the_results": {"notes": ["The gap of these bands, 1.41 eV, is well under HSE06's with spin–orbit coupling, 2.68, so their edges may be other states than the real ones, or have other shapes."]}, "run_times": {"this_property": ["Our DFT code, r²SCAN single point with band energies, 2 runs (10 atoms, 84 k-points): 13 s (bands at 126 k-points) and 13 s (bands at 1 k-point) on 4 vCPUs (Intel Xeon).", "Our DFT code, r²SCAN single point with band energies, 4 runs (10 atoms, 84 k-points): from 6 s (bands at 257 k-points) to 12 s (bands at 284 k-points) on 16 vCPUs, summing to 37 s.", "BoltzTraP2, band interpolation and Boltzmann transport (10 atoms, 4 bands, 627 irreducible k-points): 10 s on 4 vCPUs (AMD EPYC).", "Together these used 12 vCPU-minutes."]}}